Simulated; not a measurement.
{"conductor": "Cu (fcc)", "boundary": "Σ3 (112)[1-10] symmetric tilt boundary", "disorientation_deg": 60, "series": ["The resistance of grain boundaries in Cu (fcc): symmetric tilt about [1-10]", "The resistance of grain boundaries in Cu (fcc): symmetric tilt about [-111]", "The resistance of grain boundaries in Cu (fcc): the misorientation of the (111) twin, on other planes through [1-10]", "The resistance of the Σ3 (112)[1-10] symmetric tilt boundary in cubic conductors"], "method": "Landauer transmission at zero bias between two semi-infinite perfect crystals, from plane-wave PAW DFT in our DFT code, in r²SCAN, PBEsol and LAK (the meta-GGA of Lebeda, Aschebrock and Kümmel), all on one structure. The junction's potential comes from a slab of 79 atoms, with about 15 Å or more of each crystal, k-points that span 38 Å or more, a Gaussian smearing of 0.1 eV and no search for lower electronic states. The program then solved that slab again with Fermi–Dirac occupations at 300 K, on k-points that it chose for an error of 1% in the resistance (630 inequivalent ones in r²SCAN, where the table of runs counts the first run's). Each crystal's potential comes from a bulk run of its own. The plane waves fade out smoothly around 450 eV in r²SCAN, 360 eV in PBEsol and 570 eV in LAK. The conductance per area, G, is averaged over the electrons' energies at 300 K, with the atoms at rest, and is summed over 1,185 inequivalent k-points in r²SCAN, which the program refined. With G₁ and G₂ the perfect crystals' ballistic conductances, the specific resistance is 1/G − (1/G₁ + 1/G₂)/2, a formula that takes the arriving electrons' directions to be randomised. 1 fΩ m² is 10⁻¹⁵ Ω m².", "structure_found_by": "The clean boundary is flat, ordered and at 0 K. 1,000 trials on interatomic potentials, ranked by the learned potential PET-MAD, proposed its forms. r²SCAN relaxed the best in a periodic bicrystal, whose boundaries are about 21 Å apart, and this is the lowest that ended soundly, or the simplest that ties with it. It was then set between two perfect crystals at r²SCAN's lattice, which were held at the offset of that bicrystal's grains, and r²SCAN relaxed the 27 Å between them again, in a slab with about 7 Å or more of each.", "tests": "On 15 ordered grain boundaries in 11 conductors, 25 Å of each crystal in the slab changed the resistance by at most 0.5%. Relaxing a region about 10 Å thicker around each of those boundaries changed its resistance by at most 2%. As a second code, SIESTA with TBtrans repeated 200 of our smaller ordered boundaries in PBEsol, on the same structures and by the same formula. Of those, 95 had a guest, and 183 were drawn at random. It gave no result on 2 more. Our DFT code's whole resistance differed from SIESTA's by a median 1.3%, and by at most 20%.", "lab_check": "This method missed its lab check. As a share of what measured polycrystals show for each boundary crossed, which is itself uncertain by up to twofold, the median resistance of clean coincidence boundaries was about 90% in Al, 20% in Cu and 20% in Ni. Against less certain measurements it was about 50% in Au and 80% in Mo. Aluminium's coherent twin resisted 9 times as much as in its one measurement, in each of two programs. Earlier studies by this method missed too, as real boundaries in bulk metals resisted more than the calculated ones.", "results": {"r²SCAN": {"specific_resistance_fOhm_m2": 0.105, "conductance_per_fOhm_m2": 1.008, "perfect_crystal's_ballistic_conductance_per_fOhm_m2": 1.13, "percent_of_channels_reflected": 10.6, "program's_estimate_of_the_k_sum's_error_in_the_conductance_percent": 0.2}, "PBEsol": {"specific_resistance_fOhm_m2": 0.104, "conductance_per_fOhm_m2": 1.01, "perfect_crystal's_ballistic_conductance_per_fOhm_m2": 1.13, "percent_of_channels_reflected": 10.5, "program's_estimate_of_the_k_sum's_error_in_the_conductance_percent": 0.3}, "LAK": {"specific_resistance_fOhm_m2": 0.109, "conductance_per_fOhm_m2": 1.002, "perfect_crystal's_ballistic_conductance_per_fOhm_m2": 1.13, "percent_of_channels_reflected": 10.9, "program's_estimate_of_the_k_sum's_error_in_the_conductance_percent": 0.3}}, "range_across_methods_as_percent_of_their_mean": 4.6, "resistivity_that_one_such_boundary_across_a_line_every_10_nm_would_add_uOhm_cm": {"r²SCAN": 1.05, "PBEsol": 1.04, "LAK": 1.09}, "the_boundary": {"about": "In r²SCAN, for the clean boundary in the periodic bicrystal. A bond joins atoms within 3.05 Å. An atom is disturbed if its neighbours lie, as a root mean square, over a tenth of the shortest bond from their places in either grain.", "lattice_constants_A": [3.576, 3.576, 3.576], "energy_J_m2": 0.663, "excess_volume_A3_per_A2": 0.1, "repeat's_area_A2": 15.7, "the_boundary's_plane_is": "no mirror or glide plane", "disturbed_atoms_per_nm2": 57.5, "net_bonds_missing_per_nm2": 6.4, "shortest_distances_A": {"bicrystal": {"Cu–Cu": 2.41}, "bulk": {"Cu–Cu": 2.53}}}, "its_electrons": {"method": "r²SCAN", "percent_reflected_at_0.15_eV_below_the_Fermi_level_at_it_and_0.15_eV_above": [9.5, 11, 12], "least_and_most_Bader_charge_e": {"between_the_crystals": {"Cu": [-0.04, 0.03]}, "in_the_lower_crystal": {"Cu": 0.0}}}, "structure": {"repeat_in_the_plane_A": [[2.5284, 0.0, 0.0], [0.0, 6.1932, 0.0]], "lower_crystal": {"fills_the_heights_below_A": 7.487, "vectors_A": [[-2.5284, 0.0, 0.0], [0.0, -6.1932, 0.0], [1.2642, -2.0644, 0.7299]], "atoms_A": [["Cu", 0.0, 2.53, 10.771]]}, "atoms_between_A": [["Cu", 0.0, 4.596, 7.853], ["Cu", 1.264, 2.534, 8.584], ["Cu", 0.0, 0.471, 9.311], ["Cu", 1.264, 4.6, 10.041], ["Cu", 0.0, 2.537, 10.775], ["Cu", 1.264, 0.475, 11.501], ["Cu", 0.0, 4.604, 12.226], ["Cu", 1.264, 2.541, 12.973], ["Cu", 0.0, 0.481, 13.688], ["Cu", 1.264, 4.608, 14.407], ["Cu", 0.0, 2.546, 15.181], ["Cu", 1.264, 0.488, 15.87], ["Cu", 0.0, 4.611, 16.582], ["Cu", 1.264, 2.552, 17.408], ["Cu", 0.0, 0.5, 18.034], ["Cu", 1.264, 4.615, 18.745], ["Cu", 0.0, 2.593, 19.712], ["Cu", 1.264, 0.467, 20.154], ["Cu", 1.264, 4.296, 21.133], ["Cu", 1.264, 2.071, 22.147], ["Cu", 0.0, 6.161, 22.19], ["Cu", 0.0, 3.897, 23.296], ["Cu", 1.264, 5.846, 24.224], ["Cu", 0.0, 1.739, 24.519], ["Cu", 1.264, 3.708, 25.484], ["Cu", 0.0, 5.763, 26.299], ["Cu", 1.264, 1.635, 26.834], ["Cu", 0.0, 3.672, 27.671], ["Cu", 1.264, 5.744, 28.429], ["Cu", 0.0, 1.613, 29.079], ["Cu", 1.264, 3.668, 29.856], ["Cu", 0.0, 5.737, 30.594], ["Cu", 1.264, 1.605, 31.293], ["Cu", 0.0, 3.666, 32.041], ["Cu", 1.264, 5.733, 32.776], ["Cu", 0.0, 1.602, 33.492], ["Cu", 1.264, 3.663, 34.23]], "upper_crystal": {"fills_the_heights_above_A": 34.595, "vectors_A": [[2.5284, 0.0, 0.0], [0.0, 6.1932, 0.0], [-1.2642, 2.0644, 0.7299]], "atoms_A": [["Cu", 0.0, 3.663, 32.04]]}}, "run_times": ["r²SCAN relaxation between two leads, in our DFT code (57 atoms): 13 s on one H200.", "r²SCAN transmission in our DFT code (79 atoms): 187 s on one H200.", "PBEsol transmission in our DFT code (79 atoms): 165 s on one H200.", "LAK transmission in our DFT code (79 atoms): 306 s on one H200."]}